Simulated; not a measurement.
{"what": "One Ar atom of 50 eV hits a monolayer of WSe₂, along the normal, as an ion from a plasma would", "aimed_at": "a point 0.1 Å from the highest W atom", "series": "Other records change one of the energy, the projectile, the angle, the aim and the surface.", "method": "Born–Oppenheimer dynamics on r²SCAN forces from plane-wave PAW DFT in VASP, at a cutoff of 400 eV, with the PAW files Se_GW, W_sv_GW and Ar_GW, the Γ point, Gaussian smearing of 0.08 eV and no dipole correction. Our script moved the atoms by velocity Verlet, with a varying time step. The slab was relaxed in r²SCAN, to forces of 0.03 eV/Å, and starts at rest, with no thermal or zero-point motion. The Ar arrives as a neutral atom with 50 eV far from the surface, and stands for an ion that has been neutralised on its way in. Atoms over 6.8 Å to the side of the first contact have a weak friction, which takes up what would have spread sideways, unless the projectile has touched them or they're off their sites. Spin-polarised states are tried as atoms come loose. They're also tried every 70 steps while a bond is broken. Up to 32 more trials come every four steps while a recoil of B, C, N, O, S, Se, Mo or W that has been torn from its bonds has no moment, or has come back with a high spin (when a lower one is tried), and up to 20 of them every ten steps while a bond is broken and there's no spin. A torn recoil counts as loose. If a trial's state is lower, and the atom or group that gains the moment is loose, that gets the difference back as motion, having been pulled back by too high a state. Otherwise the difference is lost. Whatever comes clear of the slab is taken out of the cell, and its energy is corrected for the rest of its way by calculating it and the slab apart. The run ends 60 fs after the last atom had 1 eV or was on its way out, or at a limit of time or steps. It goes on for up to 510 fs after the hardest collision while a halogen, or a projectile heavier than He, is driven in and most of the energy is potential, since it may then rebound. This one reached its limit at 703 fs, and was continued while something was on its way out, for up to half as long again. If a bond has changed, or the slab has gained or lost an atom, it's then relaxed with its back held, which is a sudden quench.", "surface": "The sheet has the bulk crystal's lattice, and hangs free. For this impact it was repeated sideways, to 1.94 times the area. The cell is W₃₁Se₆₂, over 292 Å², and 3.3 Å thick.", "known_errors": "This is one trajectory, and no yield or mean. The first collision changes smoothly with the aim and the energy, but what leaves and what damage stays can change wholly with a shift of a few tenths of an Å, as a real surface's vibrations would bring. The surface is undamaged, where one under a plasma is soon disordered. The electrons stay in their ground state, so an ion's neutralisation energy and any heating of the electrons are left out. Along the part of its path that lies no more than 1 Å outside the slab, Lindhard and Scharff's formula puts the projectile's loss to them at 1.9 eV (4% of its energy), which is only a rough guide for so slow an atom, and ignores the slab's gap, which should lessen it. The usual cells' sizes and frictions were tested with the learned potential NEP89 and a ZBL repulsion, on 780 impacts of Ar at 25 to 75 eV on 13 surfaces, against cells of about 800 to 1,500 atoms, which for the amorphous ones were wider but no deeper. The projectile's fate was the same in 97%, and the energy that it kept differed by a mean 0.4% of the impact's. Where either cell lost an atom off its top, both lost as many in about 70%. The counts of broken bonds differed by 28% of their mean. The sheet has no substrate, which would stiffen it, and could catch or send back what passes through. This sort of impact hasn't been checked against measurements.", "doubts": ["Some of these results are doubtful; see the notes after them."], "depths": "Depths count down from the host's top, which is the highest atom of its own elements in the slab at rest, outside any loose molecule, and are negative above that. Bonds are judged by distance.", "first_atoms_near_the_line_of_flight_in_r²SCAN": [{"atom": "Se", "depth_Å": 0.0, "off_the_line_by_Å": 1.84, "bonded_to": "3 W", "its_shortest_bond_Å": 2.53, "Bader_charge_e": -0.57}, {"atom": "Se", "depth_Å": 0.0, "off_the_line_by_Å": 1.87, "bonded_to": "3 W", "its_shortest_bond_Å": 2.53, "Bader_charge_e": -0.57}, {"atom": "W", "depth_Å": 1.67, "off_the_line_by_Å": 0.1, "bonded_to": "6 Se", "its_shortest_bond_Å": 2.53, "Bader_charge_e": 1.13}, {"atom": "Se", "depth_Å": 3.33, "off_the_line_by_Å": 1.84, "bonded_to": "3 W", "its_shortest_bond_Å": 2.53, "Bader_charge_e": -0.57}], "the_hardest_collision": {"about": "The step with the greatest force on the projectile, before anything had left. Its potential energy counts from the slab at rest and the projectile far away, and is a single point in each method on r²SCAN's structures.", "fs": 29.9, "depth_Å": 0.28, "nearest_atom": "W", "distance_Å": 1.46, "r²SCAN_force_eV_per_Å": 88.7, "the_projectile's_kinetic_energy_eV": 0.48, "potential_energy_eV": {"r²SCAN": 40.01, "r²SCAN+rVV10": 39.81, "PBEsol": 38.16, "RPBE": 40.59}, "the_methods'_spread": "2.43 eV, which is 5% of the impact's energy"}, "afterwards": {"about": "The slab was relaxed in r²SCAN to forces of 0.04 eV/Å, which can leave a few tenths of an eV of strain. The lasting energy is that of this slab, and of each atom or group that was taken out, relaxed and at rest, over the untouched slab's and the free projectile's. The other methods' are single points on r²SCAN's structures. One k-point couples the damage to its periodic images, so each method's value includes -0.04 eV, by which a shifted 2×2 mesh changes r²SCAN's on the same structures. Places are given less the layer's own drift and ripples.", "lasting_energy_eV (negative is downhill)": {"r²SCAN": 13.86, "r²SCAN+rVV10": 14.4, "PBEsol": 15.3, "RPBE": 12.45}, "methods_on_its_sign": "they agree", "starting_places_with_no_like_atom_within_1_Å": "1 W and 2 Se", "net_moment_before_and_after_μB": [0.0, 3.9], "the_furthest_moves_of_over_1_Å": ["W from -0.09 -0.03 -1.67 to -0.13 2.28 -8.58", "Se from -1.75 -0.99 -3.33 to 0.27 2.93 -6.26", "Se from -0.09 1.87 -3.33 to -0.97 0.97 -6.72", "Se from -1.75 -0.99 0.00 to -1.58 -0.92 -3.00", "Se from -0.09 1.87 0.00 to -0.05 1.69 -2.98"]}, "starting_structure": {"about": "36 atoms at and beneath the first contact, relaxed in r²SCAN. All places are in Cartesian Å, with x and y from the aim, and z from the host's top. The line of flight crosses x = y = 0 at z = -1.67.", "cell": [[11.55, -14.289, 0.0], [6.6, 17.147, 0.0], [0.0, 0.0, 17.3]], "r²SCAN_gap_on_these_k-points_eV": 2.23, "atoms": ["Se 1.56 -0.99 0.00", "Se -0.09 1.87 0.00", "Se -1.75 -0.99 0.00", "Se 3.20 1.87 0.00", "Se -0.10 -3.84 0.00", "Se -3.39 1.87 0.00", "Se 4.86 -0.99 0.00", "Se 1.56 4.73 0.00", "Se 3.21 -3.84 0.00", "Se -1.74 4.73 0.00", "Se -3.39 -3.84 0.00", "Se -5.04 -0.99 0.00", "W -0.09 -0.03 -1.67", "W 3.21 -0.03 -1.67", "W 1.55 2.82 -1.67", "W 1.55 -2.89 -1.67", "W -1.74 2.82 -1.67", "W -1.74 -2.89 -1.67", "W -3.39 -0.03 -1.67", "W 4.85 2.82 -1.67", "W 4.85 -2.89 -1.67", "W -0.10 5.68 -1.67", "W -0.09 -5.75 -1.67", "W -5.04 2.82 -1.67", "Se 1.55 -0.99 -3.33", "Se -0.09 1.87 -3.33", "Se -1.75 -0.99 -3.33", "Se 3.20 1.87 -3.33", "Se -0.10 -3.84 -3.33", "Se -3.40 1.87 -3.33", "Se 4.86 -0.99 -3.33", "Se 1.56 4.73 -3.33", "Se 3.21 -3.84 -3.33", "Se -1.75 4.73 -3.33", "Se -3.39 -3.84 -3.33", "Se -5.05 -0.99 -3.33"]}, "notes_on_the_results": {"doubts": ["The run reached its limit of time at 703 fs, and was stopped at 787, while an atom was still fast or loose or might rebound, so more might yet have happened."]}, "run_times": ["r²SCAN relaxation in VASP (93 atoms): 1,131 s on 32 vCPUs (AMD EPYC).", "single points of a free atom or molecule in VASP, in several spin states (r²SCAN) (1 atoms): 32 s on 16 vCPUs (AMD EPYC).", "a leg of a r²SCAN trajectory in VASP, 8 runs (94 atoms): 2,447 to 8,150 s each on 32 vCPUs (AMD EPYC).", "single points in VASP (r²SCAN, r²SCAN+rVV10, PBEsol, RPBE), 3 runs (93 to 94 atoms): 369 to 1,441 s each on 32 vCPUs (AMD EPYC, Intel Xeon).", "single points of a free atom or molecule in VASP, in several spin states (r²SCAN, r²SCAN+rVV10, PBEsol, RPBE) (1 atoms): 54 s on 16 vCPUs (AMD EPYC).", "r²SCAN relaxation in VASP, after an impact (93 atoms): 6,918 s on 32 vCPUs (AMD EPYC).", "single point in VASP (r²SCAN), 2 runs (93 atoms): 1,104 to 1,687 s each on 32 vCPUs (AMD EPYC, Intel Xeon).", "r²SCAN single point in VASP, with Bader's charges by critic2 (93 atoms): 375 s on 32 vCPUs (Intel Xeon)."]}